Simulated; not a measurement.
{"material": "amorphous Si₀.₆Al₀.₄N₁.₂ on Ga₂AsSb", "family": "amorphous insulators on silicon, germanium and other cubic channels", "design": {"channel": "Ga2AsSb", "host": "Si", "guest": "Al", "share": 0.4, "nitrogen": 1}, "what": "one periodic stack of amorphous Si₀.₆Al₀.₄N₁.₂ and Ga₂AsSb(001), with two interfaces", "formula": "Al36Ga48As20N116Sb20Si54", "method": "A stack is periodic, with two abrupt interfaces on Ga₂AsSb(001), and has no native oxide, interlayer, hydrogen or fixed charge. Both of the channel's faces end in Ga. The insulator has just enough extra anions to take the electrons of the faces' cut bonds. The channel is an unstrained, ordered cell of eight atoms, and not a random alloy. The insulator was melted and quenched between the faces by the learned potential PET-MAD, with every mass set to 25 u, under restraints that keep the channel whole, its back bonds free of anions, the anions apart and the film unpolarised. Then r²SCAN relaxed it for up to about eight steps at one k-point, with the channel's inner planes held, and lined up the two sides by the potentials at their atoms. The insulator's edges are medians over 6 cells of the glass alone, which PET-MAD quenched and r²SCAN relaxed. They are from PBE0 with 1/ε∞ of exact exchange, in one snapshot of PET-MAD's zero-point and 300 K vibrations. The channel's edges are HSE06's at r²SCAN's lattice, with the valence edge raised as spin–orbit coupling raises r²SCAN's. The code is our DFT code, but for the channel's lattice and spin–orbit shift and the glass's ε∞, which are VASP's.", "check_against_measurements": {"summary": "This method failed its check, against internal photoemission from one group on 12 channels and photoemission from seven groups on silicon. Between channels, a change in the insulator's conduction edge over the channel's valence edge was 0.68 eV off (root mean square), where 0.5 was allowed and predicting no change gives 0.70. A change of insulator was 0.69 eV off for electrons, against 0.64, and 0.87 for holes, against 0.92. Without silica, both were about twice as far off as predicting no change. Against internal photoemission, the conduction edges of insulators other than silica lay 0.5 eV too low on silicon, on average, and 0.5 eV too high on germanium. Barriers for holes were 0.7 eV too high on average, and Al₂O₃'s and HfO₂'s on silicon 0.9 to 2.3 eV too high. Nine of the alloy channels weren't compared, SiGe among them. The channel's gap, which the barrier for electrons subtracts, is unchecked, as are the density, the permittivity and the bonds.", "properties": {}}, "caveats": ["The potential feels no long-range field, and it sets where the ions near the interface end up, and so the interface's dipole. Melting eight pairs again in r²SCAN moved their mean barriers by up to 0.7 eV, and the standard errors leave that out.", "A stack has a gap if r²SCAN gives it over 0.3 eV at its one k-point. The others are averaged in, and the mean is unsound if they are the majority.", "By our own rule, a cell is partly crystallised if its cations' strongest Bragg peak is over half a perfect crystal's. Glassy ones have 0.15 to 0.4 of it, and some lie between.", "The hybrid's gaps of these glasses can miss those of real films by about 2 eV either way. Silica's is 9.9 eV against a measured 8.9 (Afanas'ev and Stesmans, 2000)."], "this_stack": {"electron_barrier_ev": 1.961, "hole_barrier_ev": 1.962, "r2scan_gap_at_one_k_point_ev": 0.884}, "mean_of_all_stacks": {"electron_barrier_ev": 2.107, "hole_barrier_ev": 1.814, "percent_with_a_gap": 70.0}, "partly_crystallised": false, "strongest_bragg_peak_of_the_cations": 0.123, "mean_atom_of_the_channel_faces": {"bonds_to_insulator_anions": 1.625, "bonds_to_insulator_cations": 0.188, "bonds_along_the_face": 0.0, "share_with_under_four_bonds": 0.375}, "largest_force_left_ev_angstrom": 0.132, "quench_ps": 13.8, "structure_from_learned_potential": {"lattice_angstrom": [[11.814, 0.0, 0.0], [0.0, 11.814, 0.0], [0.0, 0.0, 33.68]], "sites_fractional": [["Ga", 0.0328, 0.9895, 0.4231], ["Ga", 0.1788, 0.265, 0.4478], ["Ga", 0.9796, 0.5096, 0.4362], ["Ga", 0.1956, 0.7095, 0.4341], ["Ga", 0.4922, 0.9383, 0.4371], ["Ga", 0.7892, 0.2892, 0.4468], ["Ga", 0.5681, 0.524, 0.4458], ["Ga", 0.7471, 0.7654, 0.4366], ["As", 0.1091, 0.3831, 0.3934], ["Sb", 0.3635, 0.1241, 0.41], ["As", 0.131, 0.8549, 0.3843], ["Sb", 0.3782, 0.6057, 0.4018], ["As", 0.6423, 0.3772, 0.3983], ["Sb", 0.8739, 0.127, 0.3983], ["As", 0.625, 0.8694, 0.3883], ["Sb", 0.8631, 0.6337, 0.3899], ["Ga", 0.006, 0.2465, 0.3504], ["Ga", 0.2512, 0.0088, 0.3521], ["Ga", 0.0027, 0.7429, 0.3462], ["Ga", 0.2447, 0.4999, 0.3522], ["Ga", 0.504, 0.2466, 0.3574], ["Ga", 0.7392, 0.0039, 0.35], ["Ga", 0.4976, 0.7369, 0.3517], ["Ga", 0.7377, 0.4982, 0.3495], ["As", 0.125, 0.125, 0.3069], ["Sb", 0.375, 0.375, 0.3069], ["As", 0.125, 0.625, 0.3069], ["Sb", 0.375, 0.875, 0.3069], ["As", 0.625, 0.125, 0.3069], ["Sb", 0.875, 0.375, 0.3069], ["As", 0.625, 0.625, 0.3069], ["Sb", 0.875, 0.875, 0.3069], ["Ga", 0.0087, 0.0, 0.2631], ["Ga", 0.2413, 0.25, 0.2631], ["Ga", 0.0087, 0.5, 0.2631], ["Ga", 0.2413, 0.75, 0.2631], ["Ga", 0.5087, 0.0, 0.2631], ["Ga", 0.7413, 0.25, 0.2631], ["Ga", 0.5087, 0.5, 0.2631], ["Ga", 0.7413, 0.75, 0.2631], ["As", 0.125, 0.375, 0.2192], ["Sb", 0.375, 0.125, 0.2192], ["As", 0.125, 0.875, 0.2192], ["Sb", 0.375, 0.625, 0.2192], ["As", 0.625, 0.375, 0.2192], ["Sb", 0.875, 0.125, 0.2192], ["As", 0.625, 0.875, 0.2192], ["Sb", 0.875, 0.625, 0.2192], ["Ga", 0.0087, 0.25, 0.1754], ["Ga", 0.2413, 0.0, 0.1754], ["Ga", 0.0087, 0.75, 0.1754], ["Ga", 0.2413, 0.5, 0.1754], ["Ga", 0.5087, 0.25, 0.1754], ["Ga", 0.7413, 0.0, 0.1754], ["Ga", 0.5087, 0.75, 0.1754], ["Ga", 0.7413, 0.5, 0.1754], ["As", 0.125, 0.125, 0.1315], ["Sb", 0.375, 0.375, 0.1315], ["As", 0.125, 0.625, 0.1315], ["Sb", 0.375, 0.875, 0.1315], ["As", 0.625, 0.125, 0.1315], ["Sb", 0.875, 0.375, 0.1315], ["As", 0.625, 0.625, 0.1315], ["Sb", 0.875, 0.875, 0.1315], ["Ga", 0.0083, 0.999, 0.0872], ["Ga", 0.236, 0.2569, 0.0865], ["Ga", 0.0083, 0.5035, 0.0855], ["Ga", 0.2416, 0.7505, 0.0869], ["Ga", 0.5098, 0.0015, 0.0913], ["Ga", 0.7406, 0.2466, 0.0885], ["Ga", 0.5139, 0.5006, 0.0878], ["Ga", 0.7386, 0.7562, 0.0848], ["As", 0.1268, 0.3837, 0.0387], ["Sb", 0.3893, 0.1371, 0.0503], ["As", 0.1435, 0.8961, 0.045], ["Sb", 0.3875, 0.6296, 0.0424], ["As", 0.6376, 0.3805, 0.0453], ["Sb", 0.8655, 0.1198, 0.0422], ["As", 0.6112, 0.8892, 0.0419], ["Sb", 0.8815, 0.6374, 0.0373], ["Ga", 0.0065, 0.2439, 0.9988], ["Ga", 0.3116, 0.0026, 0.9972], ["Ga", 0.0583, 0.7482, 0.0064], ["Ga", 0.2277, 0.5519, 0.9975], ["Ga", 0.5066, 0.2699, 0.0029], ["Ga", 0.6743, 0.0601, 0.0031], ["Ga", 0.478, 0.7859, 0.9965], ["Ga", 0.8073, 0.4443, 0.0076], ["Si", 0.0499, 0.934, 0.8922], ["Al", 0.0201, 0.9286, 0.8029], ["Si", 0.9915, 0.5105, 0.7854], ["Si", 0.8279, 0.1495, 0.6214], ["Al", 0.8493, 0.9403, 0.6599], ["Al", 0.7964, 0.004, 0.8832], ["N", 0.6322, 0.394, 0.7514], ["Al", 0.6231, 0.6056, 0.8359], ["N", 0.5504, 0.7615, 0.6944], ["N", 0.2983, 0.6501, 0.8325], ["N", 0.6659, 0.082, 0.8999], ["N", 0.3223, 0.1636, 0.8384], ["N", 0.4654, 0.2963, 0.7995], ["N", 0.0786, 0.0894, 0.5645], ["N", 0.9199, 0.9039, 0.5467], ["N", 0.8207, 0.2825, 0.7176], ["N", 0.9736, 0.6862, 0.5381], ["N", 0.0869, 0.8694, 0.8481], ["N", 0.8861, 0.112, 0.5065], ["N", 0.5374, 0.292, 0.5575], ["Si", 0.3919, 0.1315, 0.518], ["Si", 0.2243, 0.4989, 0.5569], ["N", 0.2858, 0.7523, 0.6101], ["Al", 0.8115, 0.9062, 0.7442], ["Si", 0.3675, 0.8688, 0.7775], ["N", 0.5879, 0.506, 0.9317], ["N", 0.7328, 0.1411, 0.6641], ["Si", 0.6767, 0.6152, 0.5776], ["Al", 0.315, 0.729, 0.5123], ["Si", 0.9885, 0.3629, 0.5112], ["Si", 0.8056, 0.2007, 0.5325], ["Al", 0.93, 0.5553, 0.5651], ["N", 0.0839, 0.6123, 0.4607], ["Si", 0.8288, 0.42, 0.8455], ["N", 0.3076, 0.76, 0.901], ["Si", 0.4251, 0.0005, 0.7068], ["Si", 0.035, 0.8123, 0.552], ["Al", 0.307, 0.2472, 0.947], ["N", 0.0272, 0.3804, 0.7642], ["Al", 0.4546, 0.4275, 0.931], ["N", 0.2611, 0.7981, 0.7509], ["Al", 0.9305, 0.0518, 0.9514], ["Al", 0.5784, 0.0304, 0.7638], ["Si", 0.5869, 0.0029, 0.8677], ["N", 0.1669, 0.6845, 0.9718], ["N", 0.519, 0.6735, 0.8709], ["Al", 0.4817, 0.7221, 0.5696], ["N", 0.8591, 0.9325, 0.796], ["N", 0.3764, 0.8798, 0.6769], ["N", 0.3429, 0.4263, 0.5423], ["Al", 0.4355, 0.8589, 0.9204], ["Al", 0.4795, 0.5103, 0.5333], ["Al", 0.8969, 0.4404, 0.7165], ["N", 0.5301, 0.0729, 0.8255], ["Al", 0.3869, 0.7395, 0.7153], ["Si", 0.0848, 0.6069, 0.5104], ["N", 0.3093, 0.0757, 0.6905], ["Si", 0.8405, 0.0835, 0.8001], ["N", 0.5282, 0.8705, 0.4863], ["N", 0.0997, 0.0844, 0.8922], ["N", 0.0585, 0.095, 0.9782], ["N", 0.2812, 0.1009, 0.9544], ["N", 0.3807, 0.8321, 0.5489], ["Si", 0.8581, 0.3123, 0.9326], ["Si", 0.2691, 0.9706, 0.659], ["N", 0.2747, 0.4051, 0.8278], ["N", 0.0545, 0.2766, 0.8431], ["Si", 0.366, 0.5186, 0.6973], ["Si", 0.4355, 0.9308, 0.5194], ["N", 0.2956, 0.009, 0.6091], ["Si", 0.3183, 0.2855, 0.8003], ["N", 0.8732, 0.5386, 0.7598], ["Si", 0.2032, 0.5361, 0.8261], ["N", 0.9541, 0.1483, 0.7763], ["Si", 0.0639, 0.809, 0.6455], ["Si", 0.5614, 0.2933, 0.5056], ["N", 0.0773, 0.1837, 0.7045], ["N", 0.7174, 0.3167, 0.9262], ["N", 0.8769, 0.0243, 0.712], ["N", 0.5802, 0.441, 0.4966], ["N", 0.7746, 0.517, 0.5572], ["Si", 0.2637, 0.3766, 0.6376], ["N", 0.2333, 0.2995, 0.9044], ["N", 0.2676, 0.8125, 0.4675], ["Al", 0.7534, 0.3161, 0.667], ["N", 0.4842, 0.0422, 0.5462], ["Al", 0.0378, 0.2738, 0.6575], ["Si", 0.1524, 0.0559, 0.9413], ["N", 0.465, 0.7578, 0.7681], ["N", 0.8895, 0.2752, 0.6341], ["N", 0.1397, 0.5044, 0.8725], ["N", 0.5324, 0.2948, 0.894], ["Si", 0.6256, 0.7837, 0.6504], ["N", 0.3254, 0.9062, 0.8234], ["N", 0.0954, 0.66, 0.6425], ["N", 0.5474, 0.7779, 0.9474], ["Si", 0.2327, 0.6338, 0.6311], ["Si", 0.9446, 0.7237, 0.7066], ["N", 0.0873, 0.2665, 0.4932], ["N", 0.3471, 0.8644, 0.971], ["N", 0.4546, 0.2181, 0.4857], ["N", 0.3985, 0.3455, 0.9717], ["N", 0.0343, 0.419, 0.6834], ["N", 0.9112, 0.6012, 0.6839], ["Si", 0.2011, 0.9238, 0.4908], ["N", 0.2666, 0.4175, 0.6871], ["Si", 0.2338, 0.7951, 0.9455], ["Si", 0.6316, 0.5026, 0.7151], ["Si", 0.3981, 0.3211, 0.5718], ["N", 0.8885, 0.3183, 0.5456], ["N", 0.6411, 0.6627, 0.4597], ["Al", 0.8295, 0.3762, 0.5947], ["N", 0.668, 0.7305, 0.5426], ["N", 0.4518, 0.9775, 0.8863], ["N", 0.9373, 0.8187, 0.6685], ["Si", 0.9909, 0.9897, 0.584], ["N", 0.7385, 0.7008, 0.8122], ["N", 0.1222, 0.583, 0.7872], ["N", 0.8202, 0.8455, 0.4769], ["N", 0.5146, 0.5349, 0.8048], ["N", 0.9089, 0.5112, 0.6176], ["N", 0.7463, 0.4704, 0.6833], ["N", 0.5381, 0.1171, 0.6206], ["Si", 0.5934, 0.7597, 0.7422], ["N", 0.1583, 0.8561, 0.5329], ["N", 0.0752, 0.9984, 0.4769], ["Si", 0.6153, 0.2295, 0.5951], ["Al", 0.9621, 0.1788, 0.8782], ["Si", 0.8034, 0.5746, 0.6517], ["N", 0.8338, 0.3172, 0.8094], ["N", 0.9061, 0.3616, 0.9773], ["N", 0.5092, 0.492, 0.687], ["N", 0.3359, 0.1878, 0.5651], ["Al", 0.5756, 0.6537, 0.9204], ["Al", 0.7424, 0.2932, 0.7661], ["Al", 0.1975, 0.1515, 0.5921], ["N", 0.9468, 0.5002, 0.8332], ["N", 0.3562, 0.5117, 0.9011], ["Al", 0.2222, 0.15, 0.7243], ["Si", 0.0056, 0.0858, 0.7336], ["Si", 0.0143, 0.5409, 0.6547], ["N", 0.1703, 0.2686, 0.6267], ["Si", 0.5761, 0.7303, 0.4976], ["Si", 0.6426, 0.4105, 0.8989], ["N", 0.1494, 0.9018, 0.6705], ["N", 0.4591, 0.656, 0.515], ["Si", 0.7861, 0.651, 0.7658], ["N", 0.3231, 0.5879, 0.7418], ["N", 0.6603, 0.627, 0.7416], ["N", 0.7161, 0.6673, 0.6272], ["N", 0.0796, 0.7187, 0.7244], ["N", 0.9163, 0.9414, 0.913], ["Si", 0.1882, 0.6626, 0.7502], ["Al", 0.2355, 0.8062, 0.851], ["Si", 0.5344, 0.4106, 0.786], ["N", 0.517, 0.7859, 0.6172], ["Al", 0.7495, 0.4286, 0.5114], ["N", 0.7432, 0.1704, 0.5788], ["Si", 0.7869, 0.1416, 0.7147], ["N", 0.6936, 0.9156, 0.6532], ["N", 0.9074, 0.0328, 0.6213], ["N", 0.9071, 0.3792, 0.8904], ["N", 0.6996, 0.4735, 0.8576], ["N", 0.2455, 0.2647, 0.7583], ["N", 0.0845, 0.9781, 0.7548], ["Si", 0.0262, 0.4192, 0.8649], ["Al", 0.5304, 0.448, 0.6306], ["Al", 0.4047, 0.6258, 0.7889], ["N", 0.6616, 0.8816, 0.7647], ["Al", 0.9022, 0.964, 0.4949], ["N", 0.8493, 0.7605, 0.7404], ["Si", 0.6191, 0.0464, 0.6589], ["N", 0.5921, 0.1613, 0.9726], ["Si", 0.2592, 0.4214, 0.8811], ["Al", 0.1441, 0.3591, 0.7251], ["N", 0.1441, 0.9056, 0.9321], ["Si", 0.3795, 0.6409, 0.8777], ["N", 0.7082, 0.2664, 0.5], ["N", 0.3419, 0.6446, 0.668], ["Al", 0.1866, 0.1961, 0.8662], ["N", 0.892, 0.1772, 0.927], ["N", 0.3174, 0.0142, 0.5], ["Si", 0.3966, 0.7699, 0.6424], ["N", 0.541, 0.5589, 0.5837], ["Si", 0.6287, 0.2007, 0.9243], ["Si", 0.3918, 0.0241, 0.8413], ["N", 0.8651, 0.0993, 0.848], ["Si", 0.424, 0.0761, 0.591], ["N", 0.7217, 0.1247, 0.7646], ["N", 0.6613, 0.3473, 0.6223], ["Si", 0.9755, 0.2798, 0.7969], ["N", 0.557, 0.0515, 0.7039], ["N", 0.2137, 0.6238, 0.5324], ["N", 0.0665, 0.8643, 0.5989], ["N", 0.2202, 0.5014, 0.6086], ["Al", 0.2495, 0.8722, 0.578], ["Al", 0.8145, 0.7868, 0.5271], ["N", 0.8881, 0.4155, 0.4742], ["N", 0.4009, 0.3587, 0.6204], ["Al", 0.0432, 0.1269, 0.5126], ["Si", 0.7322, 0.8467, 0.8125], ["Al", 0.4858, 0.2207, 0.8462], ["Al", 0.1412, 0.8651, 0.7237], ["N", 0.691, 0.9088, 0.8548], ["N", 0.4217, 0.9851, 0.7565], ["N", 0.0559, 0.477, 0.536]]}, "structure_after_r2scan": {"lattice_angstrom": [[11.814, 0.0, 0.0], [0.0, 11.814, 0.0], [0.0, 0.0, 33.68]], "sites_fractional": [["Ga", 0.0349, 0.9852, 0.4244], ["Ga", 0.1865, 0.2595, 0.4456], ["Ga", 0.9861, 0.513, 0.436], ["Ga", 0.2053, 0.7116, 0.4324], ["Ga", 0.4403, 0.8972, 0.4412], ["Ga", 0.7977, 0.291, 0.4474], ["Ga", 0.5748, 0.5229, 0.4464], ["Ga", 0.7401, 0.7723, 0.4369], ["As", 0.11, 0.3843, 0.3935], ["Sb", 0.361, 0.1178, 0.4105], ["As", 0.1312, 0.8539, 0.3835], ["Sb", 0.3824, 0.6023, 0.4018], ["As", 0.6471, 0.3778, 0.3988], ["Sb", 0.8748, 0.1239, 0.3997], ["As", 0.6081, 0.8728, 0.3915], ["Sb", 0.8619, 0.6374, 0.3921], ["Ga", 0.0058, 0.2461, 0.3509], ["Ga", 0.2505, 0.011, 0.3517], ["Ga", 0.0005, 0.7407, 0.3465], ["Ga", 0.2443, 0.4997, 0.3521], ["Ga", 0.5028, 0.245, 0.3582], ["Ga", 0.7323, 0.9995, 0.3517], ["Ga", 0.4999, 0.7369, 0.3516], ["Ga", 0.741, 0.5013, 0.3498], ["As", 0.125, 0.125, 0.3069], ["Sb", 0.375, 0.375, 0.3069], ["As", 0.125, 0.625, 0.3069], ["Sb", 0.375, 0.875, 0.3069], ["As", 0.625, 0.125, 0.3069], ["Sb", 0.875, 0.375, 0.3069], ["As", 0.625, 0.625, 0.3069], ["Sb", 0.875, 0.875, 0.3069], ["Ga", 0.0087, 0.0, 0.2631], ["Ga", 0.2413, 0.25, 0.2631], ["Ga", 0.0087, 0.5, 0.2631], ["Ga", 0.2413, 0.75, 0.2631], ["Ga", 0.5087, 0.0, 0.2631], ["Ga", 0.7413, 0.25, 0.2631], ["Ga", 0.5087, 0.5, 0.2631], ["Ga", 0.7413, 0.75, 0.2631], ["As", 0.125, 0.375, 0.2192], ["Sb", 0.375, 0.125, 0.2192], ["As", 0.125, 0.875, 0.2192], ["Sb", 0.375, 0.625, 0.2192], ["As", 0.625, 0.375, 0.2192], ["Sb", 0.875, 0.125, 0.2192], ["As", 0.625, 0.875, 0.2192], ["Sb", 0.875, 0.625, 0.2192], ["Ga", 0.0087, 0.25, 0.1754], ["Ga", 0.2413, 0.0, 0.1754], ["Ga", 0.0087, 0.75, 0.1754], ["Ga", 0.2413, 0.5, 0.1754], ["Ga", 0.5087, 0.25, 0.1754], ["Ga", 0.7413, 0.0, 0.1754], ["Ga", 0.5087, 0.75, 0.1754], ["Ga", 0.7413, 0.5, 0.1754], ["As", 0.125, 0.125, 0.1315], ["Sb", 0.375, 0.375, 0.1315], ["As", 0.125, 0.625, 0.1315], ["Sb", 0.375, 0.875, 0.1315], ["As", 0.625, 0.125, 0.1315], ["Sb", 0.875, 0.375, 0.1315], ["As", 0.625, 0.625, 0.1315], ["Sb", 0.875, 0.875, 0.1315], ["Ga", 0.0093, 0.9977, 0.0868], ["Ga", 0.2362, 0.2566, 0.0867], ["Ga", 0.0082, 0.5033, 0.0849], ["Ga", 0.2421, 0.7492, 0.0868], ["Ga", 0.5107, 0.0012, 0.091], ["Ga", 0.7406, 0.2457, 0.0882], ["Ga", 0.5155, 0.499, 0.0879], ["Ga", 0.7412, 0.7541, 0.0848], ["As", 0.1274, 0.3806, 0.0383], ["Sb", 0.3873, 0.1347, 0.0501], ["As", 0.1469, 0.896, 0.0443], ["Sb", 0.3886, 0.6279, 0.0426], ["As", 0.6374, 0.3786, 0.045], ["Sb", 0.8668, 0.1161, 0.0417], ["As", 0.6127, 0.8865, 0.0419], ["Sb", 0.8822, 0.6371, 0.0358], ["Ga", 0.007, 0.2399, 0.9983], ["Ga", 0.3109, 0.9977, 0.9976], ["Ga", 0.0604, 0.7477, 0.0056], ["Ga", 0.2279, 0.5471, 0.9983], ["Ga", 0.508, 0.265, 0.0033], ["Ga", 0.6761, 0.0533, 0.0023], ["Ga", 0.4796, 0.7826, 0.9968], ["Ga", 0.8077, 0.443, 0.0074], ["Si", 0.0541, 0.9285, 0.8921], ["Al", 0.024, 0.9182, 0.8027], ["Si", 0.9965, 0.509, 0.7856], ["Si", 0.8384, 0.1483, 0.6217], ["Al", 0.8595, 0.9401, 0.6603], ["Al", 0.7991, 0.9981, 0.8828], ["N", 0.639, 0.3919, 0.7517], ["Al", 0.6287, 0.6028, 0.8358], ["N", 0.5597, 0.7601, 0.693], ["N", 0.3043, 0.6476, 0.8326], ["N", 0.6702, 0.0753, 0.9014], ["N", 0.3263, 0.1614, 0.8381], ["N", 0.4717, 0.295, 0.8], ["N", 0.0907, 0.0866, 0.5638], ["N", 0.9322, 0.9023, 0.5461], ["N", 0.8262, 0.2797, 0.7179], ["N", 0.9815, 0.6844, 0.5372], ["N", 0.0907, 0.8616, 0.8482], ["N", 0.8951, 0.1117, 0.5066], ["N", 0.5466, 0.2907, 0.5583], ["Si", 0.4047, 0.1314, 0.5184], ["Si", 0.2329, 0.4971, 0.5563], ["N", 0.3082, 0.7424, 0.6083], ["Al", 0.8173, 0.9044, 0.7446], ["Si", 0.3738, 0.8677, 0.7777], ["N", 0.5928, 0.5007, 0.9324], ["N", 0.7431, 0.1379, 0.6641], ["Si", 0.684, 0.6143, 0.5779], ["Al", 0.3233, 0.7322, 0.5122], ["Si", 0.9978, 0.3615, 0.5107], ["Si", 0.8173, 0.2021, 0.5331], ["Al", 0.9391, 0.5526, 0.5647], ["N", 0.0932, 0.6172, 0.4601], ["Si", 0.8326, 0.42, 0.8462], ["N", 0.3118, 0.7549, 0.9012], ["Si", 0.4344, 0.9996, 0.7073], ["Si", 0.0464, 0.8107, 0.55], ["Al", 0.3106, 0.2427, 0.947], ["N", 0.0329, 0.3783, 0.765], ["Al", 0.4583, 0.4241, 0.932], ["N", 0.2667, 0.7972, 0.7512], ["Al", 0.9333, 0.0511, 0.9508], ["Al", 0.5858, 0.0274, 0.7645], ["Si", 0.5902, 0.9991, 0.8686], ["N", 0.1697, 0.6806, 0.9721], ["N", 0.5245, 0.6685, 0.8714], ["Al", 0.4655, 0.7143, 0.5737], ["N", 0.864, 0.9292, 0.7966], ["N", 0.3849, 0.8784, 0.6776], ["N", 0.3514, 0.4236, 0.5426], ["Al", 0.438, 0.8545, 0.9209], ["Al", 0.4875, 0.5087, 0.5346], ["Al", 0.903, 0.4383, 0.7166], ["N", 0.5342, 0.0699, 0.8262], ["Al", 0.389, 0.7373, 0.7164], ["Si", 0.0948, 0.6063, 0.5097], ["N", 0.3197, 0.0748, 0.6902], ["Si", 0.8459, 0.0805, 0.8005], ["N", 0.5346, 0.8645, 0.4877], ["N", 0.1058, 0.0778, 0.8912], ["N", 0.0617, 0.0895, 0.978], ["N", 0.2848, 0.0962, 0.954], ["N", 0.3859, 0.8349, 0.5492], ["Si", 0.8639, 0.313, 0.9322], ["Si", 0.2789, 0.9689, 0.6591], ["N", 0.2788, 0.402, 0.828], ["N", 0.0559, 0.275, 0.8447], ["Si", 0.3736, 0.5164, 0.6982], ["Si", 0.4507, 0.9299, 0.5216], ["N", 0.3043, 0.0065, 0.6092], ["Si", 0.3245, 0.284, 0.8004], ["N", 0.8808, 0.5389, 0.7592], ["Si", 0.2085, 0.5335, 0.8263], ["N", 0.9605, 0.1461, 0.7772], ["Si", 0.0744, 0.807, 0.6448], ["Si", 0.5713, 0.2933, 0.5066], ["N", 0.0841, 0.1784, 0.7046], ["N", 0.7232, 0.3106, 0.925], ["N", 0.8834, 0.022, 0.7125], ["N", 0.5875, 0.4411, 0.4975], ["N", 0.7826, 0.5108, 0.5585], ["Si", 0.2718, 0.3748, 0.6378], ["N", 0.2361, 0.2963, 0.9047], ["N", 0.2909, 0.8226, 0.464], ["Al", 0.7609, 0.3138, 0.6674], ["N", 0.4964, 0.0432, 0.5472], ["Al", 0.0461, 0.2722, 0.6584], ["Si", 0.1559, 0.0508, 0.9412], ["N", 0.4709, 0.7559, 0.7674], ["N", 0.8983, 0.2745, 0.6348], ["N", 0.1448, 0.5022, 0.8724], ["N", 0.5359, 0.2897, 0.8945], ["Si", 0.6376, 0.7817, 0.6494], ["N", 0.3304, 0.9032, 0.8236], ["N", 0.1073, 0.659, 0.6418], ["N", 0.5506, 0.7739, 0.9477], ["Si", 0.2448, 0.6301, 0.6311], ["Si", 0.9529, 0.7233, 0.7061], ["N", 0.0949, 0.2657, 0.4915], ["N", 0.3493, 0.86, 0.9711], ["N", 0.4655, 0.219, 0.4862], ["N", 0.4005, 0.3413, 0.972], ["N", 0.042, 0.4183, 0.6842], ["N", 0.9203, 0.6014, 0.6833], ["Si", 0.2147, 0.9298, 0.4904], ["N", 0.2731, 0.4176, 0.6871], ["Si", 0.237, 0.7905, 0.9458], ["Si", 0.6395, 0.5005, 0.7155], ["Si", 0.4071, 0.3193, 0.5724], ["N", 0.9058, 0.3134, 0.5468], ["N", 0.6425, 0.6616, 0.4608], ["Al", 0.8409, 0.3745, 0.5945], ["N", 0.6858, 0.7229, 0.5416], ["N", 0.455, 0.9732, 0.8866], ["N", 0.948, 0.8179, 0.6675], ["Si", 0.0021, 0.9884, 0.5834], ["N", 0.7444, 0.6984, 0.812], ["N", 0.1274, 0.5819, 0.7876], ["N", 0.8281, 0.8441, 0.4764], ["N", 0.5198, 0.5337, 0.8042], ["N", 0.9203, 0.5097, 0.6174], ["N", 0.7553, 0.4689, 0.6838], ["N", 0.5477, 0.1146, 0.6211], ["Si", 0.5992, 0.7578, 0.7413], ["N", 0.1713, 0.8466, 0.5292], ["N", 0.0908, 0.0028, 0.4762], ["Si", 0.6243, 0.2283, 0.596], ["Al", 0.9688, 0.1696, 0.8775], ["Si", 0.8128, 0.5718, 0.6516], ["N", 0.8379, 0.3163, 0.81], ["N", 0.9073, 0.3593, 0.9779], ["N", 0.5165, 0.4898, 0.6876], ["N", 0.3454, 0.1858, 0.5655], ["Al", 0.5805, 0.6491, 0.9213], ["Al", 0.7483, 0.2901, 0.7666], ["Al", 0.2069, 0.1494, 0.5924], ["N", 0.9511, 0.4988, 0.833], ["N", 0.3612, 0.5076, 0.9013], ["Al", 0.2332, 0.1582, 0.7212], ["Si", 0.0133, 0.0824, 0.7348], ["Si", 0.0239, 0.5401, 0.6549], ["N", 0.1784, 0.2662, 0.6273], ["Si", 0.5836, 0.7279, 0.5008], ["Si", 0.6458, 0.4052, 0.899], ["N", 0.1598, 0.8989, 0.67], ["N", 0.4646, 0.655, 0.5184], ["Si", 0.7927, 0.6503, 0.7655], ["N", 0.3273, 0.5858, 0.7425], ["N", 0.6672, 0.6258, 0.7411], ["N", 0.7264, 0.6651, 0.6271], ["N", 0.0878, 0.716, 0.7237], ["N", 0.92, 0.9405, 0.9124], ["Si", 0.1941, 0.6616, 0.7508], ["Al", 0.2408, 0.8021, 0.8512], ["Si", 0.5417, 0.4088, 0.7865], ["N", 0.5284, 0.7844, 0.6167], ["Al", 0.7538, 0.4328, 0.5108], ["N", 0.7533, 0.1712, 0.5793], ["Si", 0.7934, 0.1388, 0.715], ["N", 0.7046, 0.9139, 0.6526], ["N", 0.919, 0.0313, 0.621], ["N", 0.9088, 0.39, 0.8919], ["N", 0.7008, 0.4695, 0.8573], ["N", 0.2544, 0.2672, 0.7574], ["N", 0.0857, 0.9702, 0.7552], ["Si", 0.0288, 0.4201, 0.8658], ["Al", 0.5387, 0.445, 0.6313], ["Al", 0.41, 0.6243, 0.7892], ["N", 0.6676, 0.879, 0.7647], ["Al", 0.9022, 0.9646, 0.4956], ["N", 0.8566, 0.7597, 0.7398], ["Si", 0.6291, 0.0434, 0.6589], ["N", 0.596, 0.1588, 0.9731], ["Si", 0.2633, 0.4181, 0.8815], ["Al", 0.1512, 0.3639, 0.7262], ["N", 0.1473, 0.9004, 0.9321], ["Si", 0.3848, 0.6366, 0.878], ["N", 0.7191, 0.2695, 0.501], ["N", 0.3504, 0.6427, 0.6691], ["Al", 0.1909, 0.1939, 0.8663], ["N", 0.9067, 0.1807, 0.9266], ["N", 0.3315, 0.0146, 0.5005], ["Si", 0.4135, 0.7669, 0.645], ["N", 0.5486, 0.5561, 0.5851], ["Si", 0.6328, 0.1964, 0.9247], ["Si", 0.3957, 0.0216, 0.8417], ["N", 0.8652, 0.097, 0.8484], ["Si", 0.4332, 0.0753, 0.5917], ["N", 0.7287, 0.1219, 0.7651], ["N", 0.6677, 0.3445, 0.6238], ["Si", 0.9793, 0.2785, 0.7979], ["N", 0.5671, 0.0484, 0.704], ["N", 0.2244, 0.622, 0.5312], ["N", 0.0835, 0.8613, 0.5972], ["N", 0.2293, 0.4989, 0.6082], ["Al", 0.2561, 0.868, 0.5784], ["Al", 0.8285, 0.7785, 0.5257], ["N", 0.8957, 0.4168, 0.4747], ["N", 0.409, 0.3556, 0.621], ["Al", 0.0525, 0.1266, 0.5121], ["Si", 0.737, 0.8439, 0.8125], ["Al", 0.49, 0.2176, 0.8466], ["Al", 0.1474, 0.8635, 0.7234], ["N", 0.6936, 0.9056, 0.8546], ["N", 0.43, 0.983, 0.7568], ["N", 0.0664, 0.4763, 0.5351]]}, "definitions": "The barrier for holes is the channel's valence edge less the insulator's, and that for electrons is the insulator's conduction edge less the channel's. By our own rule, the glass's valence edge passes over one filled level for every 20 anions, which in oxides usually puts it 0.2 to 0.7 eV under the highest, and with nitrogen can put it further. Its conduction edge passes over up to as many empty levels that are spread over fewer than ten atoms.", "run_times": ["r²SCAN and HSE06 on the channel's crystal in our DFT code (8 atoms): 91 s on 16 vCPUs (AMD EPYC).", "melt, quench and vibrations of the glass with PET-MAD, 6 runs (132 atoms): 2,128 to 2,859 s each on 4 vCPUs (AMD EPYC).", "r²SCAN relaxation of the glass in our DFT code, 6 runs (132 atoms): 145 to 733 s each on 16 vCPUs (AMD EPYC, Intel Xeon).", "levels of the glass in our DFT code, once with HSE06 and twice with dielectric-dependent PBE0, 6 runs (132 atoms): 149 to 618 s each on 16 vCPUs (AMD EPYC, Intel Xeon).", "melt and quench of the insulator on the channel with PET-MAD, 10 runs (294 atoms): 868 to 2,334 s each on 16 vCPUs (AMD EPYC, Intel Xeon).", "r²SCAN relaxation of the stack in our DFT code, 10 runs (294 atoms): 242 to 517 s each on 16 vCPUs (Intel Xeon)."]}